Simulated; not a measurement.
{"formula": "CeSe4Cl6", "space_group": "P-1", "property": "electric field gradients and quadrupole couplings", "method": {"name": "r²SCAN+rVV10", "program": "dft", "known_error": "In our tests on 74 crystals, 83 quadrupole couplings of various elements lay typically 10% from the measured ones, and within 25% four times in five, though small ones can be far off."}, "notes": ["The gradients are for atoms at rest. Vzz is the tensor's principal value of largest size. A coupling is the size of eQVzz/h, for the isotope's tabulated quadrupole moment Q (Stone, IAEA, INDC(NDS)-0833, 2021). A site's number counts its element's sites in the structure's order.", "Spin–orbit coupling is left out, which can move the gradients at and beside Ce. In our tests it moved some heavy elements' by next to nothing, and Bi's in Bi₂Se₃ by over half."], "caution": "The crystal's structure or ground state is in some doubt; see the notes after the results.", "structure": {"cell": {"a": 7.242, "b": 7.302, "c": 8.103, "alpha": 60.79, "beta": 83, "gamma": 60.57}, "sites": [["Ce", "1a", 0, 0, 0], ["Se", "2i", 0.3409, 0.239, 0.3036], ["Se", "2i", 0.3776, 0.8613, 0.5039], ["Cl", "2i", 0.0264, 0.7824, 0.8068], ["Cl", "2i", 0.1301, 0.268, 0.7338], ["Cl", "2i", 0.4082, 0.6696, 0.1571]], "relaxed_in": "r²SCAN+rVV10", "starting_structure": "a calculated one from the Alexandria database"}, "values": {"sites": {"Ce": {"Vzz_1e21_V_per_m2": -8.13, "asymmetry": 0.2}, "Se1": {"Vzz_1e21_V_per_m2": -33.1, "asymmetry": 0.7}, "Se2": {"Vzz_1e21_V_per_m2": -30.4, "asymmetry": 0.78}, "Cl1": {"Vzz_1e21_V_per_m2": 4.38, "asymmetry": 0.65, "Vzz_axis": "at 47° to its shortest bond (to Ce)", "isotope": "35Cl", "quadrupole_coupling_size_MHz": 8.65, "highest_NQR_line_MHz": 4.62}, "Cl2": {"Vzz_1e21_V_per_m2": 2.87, "asymmetry": 0.7, "Vzz_axis": "towards a neighbouring Ce", "isotope": "35Cl", "quadrupole_coupling_size_MHz": 5.67, "highest_NQR_line_MHz": 3.06}, "Cl3": {"Vzz_1e21_V_per_m2": 4.16, "asymmetry": 0.8, "Vzz_axis": "at 42° to its shortest bond (to Ce)", "isotope": "35Cl", "quadrupole_coupling_size_MHz": 8.22, "highest_NQR_line_MHz": 4.52}}}, "ground_state": {"method": "r²SCAN+rVV10", "program": "dft", "energy_above_hull_meV_per_atom": 30, "magnetic_order": "none"}, "notes_on_the_results": {"notes": ["By Löwdin's projections, Cl1's p orbital along the axis of Vzz holds 1.75 electrons, and the two across it 1.83 each on average; Cl2's p orbital along the axis of Vzz holds 1.73 electrons, and the two across it 1.83 each on average; Cl3's p orbital along the axis of Vzz holds 1.75 electrons, and the two across it 1.83 each on average. These counts move charge from anions to cations, so they compare only between sites with like neighbours, and to about 0.03 electron. In our tests an imbalance of under 0.2 electron followed the gradient poorly.", "The remaining notes are on the crystal's structure and ground state.", "The crystal's relaxation moved far from the starting structure.", "In our tests on crystals of molecules, so narrow a gap in r²SCAN+rVV10 was typically 25 to 40% narrower than HSE06's, which may itself be too narrow."]}, "run_times": {"this_property": ["r²SCAN+rVV10 single point with electric field gradients (11 atoms, 5×5×5 k-mesh): 32 s on 16 vCPUs (Intel Xeon).", "r²SCAN+rVV10 single point (11 atoms, 5×5×5 k-mesh): 18 s on 16 vCPUs (AMD EPYC).", "Together these used 13 vCPU-minutes."]}}